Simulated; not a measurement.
{"formula": "Rb2PuBr6", "space_group": "Fm-3m", "property": "band gap", "method": {"name": "HSE06, without phonons or spin–orbit coupling", "program": "dft", "known_error": "We have no test on such magnets, and in our tests on four magnetic dioxides of actinides HSE06 missed the measured gap by 0.3 eV on average."}, "notes": ["Whether the gap is direct is judged in the zone of the magnetic cell, which is twice as large as the crystal's primitive cell and folds its bands.", "Spin–orbit coupling, which is left out, splits a partly filled f shell, and may change this gap markedly.", "The remaining notes are on the crystal's structure and ground state.", "A partly filled 5f shell has several states in r²SCAN, and a calculation can end in one that is up to 0.1 eV per atom above the lowest, with another gap and another ranking of the magnetic orders.", "r²SCAN puts the filled 5f levels of plutonium too high and the empty ones too low, so the real gap may be much wider than r²SCAN's, as it was by 1.5 to 2 eV in our tests of three dioxides.", "r²SCAN+rVV10 can choose the wrong magnetic order, or give one to a crystal that really has none."], "caution": "The crystal's structure or ground state is in some doubt; see the notes after the results.", "structure": {"cell": {"a": 10.781}, "sites": [["Rb", "8c", 0.25, 0.25, 0.25], ["Pu", "4a", 0, 0, 0], ["Br", "24e", 0.254, 0, 0]], "relaxed_in": "r²SCAN+rVV10", "starting_structure": "a calculated one from the Alexandria database"}, "values": {"band_gap_eV": 2.32, "gap_type": "indirect", "least_direct_gap_eV": 2.35, "band_gap_with_spin_orbit_eV": null}, "ground_state": {"method": "r²SCAN+rVV10", "program": "dft", "energy_above_hull_meV_per_atom": 17, "band_gap_eV": 0.77, "band_gap_with_spin_orbit_eV": 0.87, "magnetic_order": "antiferromagnetic"}, "notes_on_the_results": {"notes": ["HSE06 with spin–orbit coupling isn't set up here for magnets. The change that the coupling makes in r²SCAN+rVV10 would leave a gap of 2.41 eV, but what it does to this partly filled shell there needn't hold in HSE06.", "The remaining notes are on the crystal's structure and ground state.", "The crystal lies 17 meV per atom above another structure of this formula, one built by analogy with a form of Rb₂PuCl₆, in space group P6_3mc.", "The ground state's moments on plutonium are the spins alone, without the orbital moments that spin–orbit coupling brings. The real moments on plutonium, and their order, may be quite different, or they may vanish.", "In its magnetic order, a distortion strains the crystal by up to 0.6%, which is averaged out in the structure that is given."]}, "run_times": {"this_property": ["HSE06 single point with band energies (18 atoms, 16 k-points, bands at 2 k-points, spin-polarised): 3.9 min on 16 vCPUs (AMD EPYC).", "HSE06 single point with band energies (18 atoms, 16 k-points, bands at 2 k-points, spin-polarised): 6.0 min on 32 vCPUs (Intel Xeon).", "PBEsol+U single point, 2 runs (18 atoms, 4 k-points, spin-polarised): 8 to 40 s each on 4 vCPUs (AMD EPYC).", "PBEsol+U search for the lowest filling of the orbitals (18 atoms, 4 k-points, spin-polarised, light settings): 64 s on 4 vCPUs (AMD EPYC).", "Together these used 4.4 vCPU-hours."]}}